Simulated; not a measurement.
{"formula": "Ti6NbGa5", "space_group": "Immm", "property": "relaxed structure and formation energy", "method": {"name": "r²SCAN", "program": "dft", "known_error": "On alloys and other crystals with few anions or none in our tests, it missed measured formation enthalpies by 0.05 eV per atom and volumes by 1.5% on average. Its competing phases and elements may have used any of our builds. Put on one zero, their energies agreed within 0.13 meV per atom in nine of ten, but about one magnetic run in fifty ended in another state."}, "notes": ["A learned potential took the relaxation's first steps, and DFT finished it. No distortion of lower symmetry was looked for, except any that an order of spins or orbitals brings, so the crystal may be unstable against one.", "The hull is built from a list of measured and predicted phases of these elements, in the same method. Most of those were relaxed by a learned potential and then loosely by DFT, which in a few left the potential's cell as it was.", "In our tests the cohesive energies of 22 transition metals missed by 0.4 eV per atom on average, and a compound carries its elements' errors in proportion.", "The states at the Fermi level are averaged over about 0.1 eV.", "A label such as Ti1 counts that element's sites, in the structure's order.", "The formation energy is relative to ω-Ti (lower in r²SCAN than its usual form), bcc Nb and α-Ga.", "Our list of phases has no other structure of this formula, so none was compared."], "caution": "Some of these results are doubtful; see the notes after them.", "values": {"formation_energy_eV_per_atom": -0.446, "energy_above_hull_meV_per_atom": 61, "cohesive_energy_eV_per_atom": 4.51, "band_gap_eV": 0.0, "states_at_fermi_level_per_eV_per_atom": 0.66, "unenhanced_sommerfeld_coefficient_mJ_per_K2_per_mol_of_atoms": 1.56, "density_g_per_cm3": 6.36, "volume_Å3_per_atom": 15.86, "magnetic_order": "ferromagnetic", "kind_of_order_is_decided_in_this_method": false, "net_moment_μB_per_formula_unit": 1.54, "dimensions_of_bonding": 3, "is_polar": false, "nearest_neighbours_Å": {"Ti–Ga": 2.64, "Ti–Nb": 2.78}, "neighbours": {"Ti1": "6 Ga (2 at 2.64, 2 at 2.69 and 2 at 2.71 Å), 2 Nb at 2.78 Å and 6 Ti (1 at 2.88, 1 at 3.21 and 4 at 3.28 Å)", "Ti2": "7 Ga at 2.71 to 2.86 Å, 1 Nb at 2.82 Å and 6 Ti at 3.01 to 3.28 Å", "Nb": "8 Ti (4 at 2.78 and 4 at 2.82 Å) and 6 Ga (2 at 3.04 and 4 at 3.09 Å)", "Ga1": "8 Ti (4 at 2.69 and 4 at 2.80 Å) and 2 Nb at 3.04 Å", "Ga2": "8 Ti (2 at 2.64, 4 at 2.76 and 2 at 2.86 Å), 2 Ga at 3.05 Å and 2 Nb at 3.09 Å", "Ga3": "8 Ti (4 at 2.71 and 4 at 2.72 Å) and 2 Ga at 3.05 Å"}, "lowest_mixture_of_other_formulas": [{"formula": "TiGa", "space_group": "P4/mmm", "share_of_atoms": 0.417, "formation_energy_eV_per_atom": -0.527, "structure_is_from": "the Materials Project"}, {"formula": "Ti5Ga3", "space_group": "I4/mcm", "share_of_atoms": 0.333, "formation_energy_eV_per_atom": -0.507, "structure_is_from": "the Materials Project"}, {"formula": "TiNbGa", "space_group": "P6_3/mmc", "share_of_atoms": 0.25, "formation_energy_eV_per_atom": -0.471, "structure_is_from": "Alexandria"}], "energy_above_that_mixture_meV_per_atom": 61}, "structure": {"cell": {"a": 4.538, "b": 6.088, "c": 13.779}, "sites": [["Ti", "4g", 0, 0.2634, 0], ["Ti", "8l", 0, 0.2469, 0.3286], ["Nb", "2b", 0, 0.5, 0.5], ["Ga", "2c", 0.5, 0.5, 0], ["Ga", "4i", 0, 0, 0.1521], ["Ga", "4j", 0.5, 0, 0.3331]], "relaxed_in": "r²SCAN", "before_relaxation": {"source": "a calculated one from the Alexandria database", "space_group": "Immm", "cell": {"a": 4.595, "b": 6.033, "c": 13.933}, "sites": [["Ti", "4g", 0, 0.2641, 0], ["Ti", "8l", 0, 0.2465, 0.3298], ["Nb", "2b", 0, 0.5, 0.5], ["Ga", "2c", 0.5, 0.5, 0], ["Ga", "4i", 0, 0, 0.1529], ["Ga", "4j", 0.5, 0, 0.3324]]}}, "notes_on_the_results": {"notes": ["Another state ties with parallel spins, which are shown by convention.", "In a separate calculation of its elastic constants at 0 K, a strain lowered the structure's energy, so it came out mechanically unstable. These values are for it undistorted.", "The magnetic order is undecided, since the lowest states are too close to rank with confidence. DFT often gives a metal weak moments that the real one lacks, so this one's may not be real."]}, "run_times": {"relaxation_and_ground_state": ["The learned potential PET-MAD, first guess at the structure, which DFT may not use (12 atoms): 18 s on 4 vCPUs (AMD EPYC).", "r²SCAN single point, 4 runs (12 atoms): from 9 s (200 k-points, light settings) to 60 s (200 k-points, spin-polarised, light settings) on 4 vCPUs (AMD EPYC), summing to 99 s.", "r²SCAN single point, 18 runs (spin-polarised): from 8 s (12 atoms, 240 k-points, light settings) to 57 s (24 atoms, 120 k-points, light settings) on 16 vCPUs (AMD EPYC), summing to 10 min.", "r²SCAN relaxation, 2 runs (spin-polarised, 5 steps): 20 s (12 atoms, 192 k-points) and 1.7 min (24 atoms, 240 k-points) on 16 vCPUs (AMD EPYC).", "r²SCAN single point (12 atoms, 200 k-points, spin-polarised, light settings): 2.3 min on 4 vCPUs (AMD EPYC).", "r²SCAN single point with band energies (12 atoms, 480 k-points, bands at 220 k-points, spin-polarised): 31 s on 16 vCPUs (AMD EPYC).", "Together these used 3.7 vCPU-hours."]}}